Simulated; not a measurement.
{"material": "amorphous SiO₂/largely crystalline HfO₂ with an oxide layer of 75% Be and 25% Ga", "family": "dipole layers between amorphous silica and largely crystalline hafnia", "design": {"dopant": "Ga", "codopant": "Be", "share": 75}, "added_cations_1e14_per_cm2": {"Be": 5.44, "Ga": 1.81}, "method": "Learned potentials made this structure. NEP89 quenched the two films, and PET-MAD relaxed them, and then, with every mass set to 25 u, melted the middle of the stack at 5000 K, held it at 3200 K for 4.5 ps, cooled it to 1400 K in 9 ps and then to 100 K, and relaxed it. r²SCAN at 500 eV (PAW, Γ point, dipole correction) then relaxed it for up to 12 steps, towards 0.12 eV/Å. Atoms tagged 0 stayed where the potentials put them, and those tagged 2 moved as one body. The undoped stacks' and crystalline oxides' values were calculated beforehand in the DFT code, with the same PAW files. A threshold shift is the vacuum step of a blank, which is the same stack with a layer of HfO₂, less this stack's.", "check_against_measurements": "This method missed its check: for six elements, differences between mean shifts were 0.32 V off, where 0.25 was allowed and predicting no change gives 0.44. That supports a large change's direction, and not its size. The other quantities are unchecked. No measured shift was compared for Be. No measured shift was compared for Ga.", "limits": "There is no silicon channel, gate metal or fixed charge, and the layer was put at the interface by hand. The potentials have no explicit long-range electrostatics. PET-MAD's energies favour large dipoles more than r²SCAN's do, so it probably exaggerates differences between layers. The slab's free faces can set its gap. The melt's height is fixed by an assumed volume for each oxide, which the added thickness mostly repeats.", "note": "This is one small glass. Its step scatters from glass to glass by 0.6 to 1.2 V, depending on the layer, so only the mean of many is a prediction. A state's shares are as the DFT code divides it among the atoms, and another division would give other shares.", "zero_of_the_shifts": "The blank only adds HfO₂ to HfO₂, which should shift nothing, yet its vacuum step lies 0.26 ± 0.05 V from that of the stack with no layer, for an unknown cause. So the zero of these shifts is unsure by about that much, and those from the blank were mostly more negative than the measured ones.", "threshold_shift_of_all_cells_V": {"mean": 0.144, "standard_error": 0.078, "cells": 127, "mean_from_the_stack_with_no_layer": 0.412}, "r2SCAN": {"vacuum_step_hafnia_less_silica_eV": -2.712, "slab_gap_eV": 2.873, "highest_filled_state_shares": {"O": 0.95, "Si": 0.04, "Hf": 0.0, "Be": 0.01, "Ga": 0.0}, "lowest_empty_state_shares": {"O": 0.38, "Si": 0.0, "Hf": 0.61, "Be": 0.01, "Ga": 0.0}, "threshold_shift_V": 1.744, "largest_force_left_eV_per_angstrom": 0.085, "dopants": {"Be": {"effective_coordination_number": 3.31, "oxygen_bond_angstrom": 1.581, "share_of_its_oxygens_on_Si": 0.44, "share_of_its_oxygens_on_Hf": 0.56}, "Ga": {"effective_coordination_number": 4.41, "oxygen_bond_angstrom": 1.88, "share_of_its_oxygens_on_Si": 0.44, "share_of_its_oxygens_on_Hf": 0.89}}, "Si_O_Si_bridges": 38, "oxygens_on_one_Si": 20, "O_O_bonds": 0}, "structure_from_the_learned_potentials": {"cell_angstrom": [10.5, 10.5, 28.0], "elements": "O O O Si O O Si O O Si Si Si O O Si Si O Si O Si O Si Si Si O O Si O Si O O O Si Si O O Si O O Si O O Si O O O O O O O O O O Si O Si Si O O Si O O O O O O O O Si O O O O Hf Hf O O O O O O O O Hf Hf O O Hf O O O Hf O O O O Hf Hf O O O O Hf O Hf O O O Hf O Hf Hf O O O O O Hf Hf Hf O O O Hf Hf O O Hf O Hf O O O Hf O Hf O O O O Hf O Hf O Be O O O Ga Be O Be O Ga Be Be Be O O O O", "tags": "01101111001111000100001000001101110101111011110100001100111001111000101021211221222121121211111111222211122221221211122112212211122222112112221111111111111111111", "positions_angstrom": [[9.99, 1.163, 5.417], [5.562, 3.013, 11.734], [2.609, 3.835, 17.244], [6.334, 0.602, 7.206], [10.245, 8.154, 9.354], [0.096, 7.204, 14.123], [5.059, 5.905, 10.802], [0.53, 9.423, 11.418], [8.33, 4.993, 7.909], [7.31, 4.896, 9.173], [0.101, 1.78, 9.367], [4.42, 8.676, 9.919], [8.332, 9.328, 10.712], [0.138, 2.934, 10.445], [10.016, 8.405, 7.797], [2.273, 7.023, 7.027], [2.165, 5.665, 6.128], [9.511, 6.493, 13.151], [5.89, 4.426, 8.493], [10.462, 2.546, 6.206], [2.137, 4.033, 8.198], [7.879, 7.685, 5.983], [0.616, 3.837, 13.848], [8.198, 4.75, 6.292], [9.816, 9.944, 7.296], [5.176, 10.099, 6.654], [4.969, 8.501, 6.876], [7.59, 0.715, 6.188], [3.62, 0.456, 13.434], [6.606, 6.009, 10.189], [8.616, 7.689, 7.421], [2.59, 0.211, 12.202], [7.132, 2.74, 11.364], [9.774, 8.573, 10.83], [2.608, 6.528, 8.552], [7.745, 3.693, 10.18], [9.007, 10.452, 5.971], [9.939, 4.878, 13.288], [1.664, 3.61, 12.685], [7.888, 0.201, 9.917], [3.845, 4.62, 15.05], [3.49, 7.952, 6.432], [7.659, 9.461, 15.878], [9.528, 7.236, 11.735], [9.288, 0.864, 9.539], [3.57, 1.997, 13.903], [8.546, 9.016, 5.22], [1.193, 4.569, 15.19], [6.987, 0.029, 8.571], [0.841, 7.789, 7.076], [8.214, 6.169, 5.449], [1.482, 3.083, 5.845], [5.468, 9.636, 10.618], [2.558, 4.909, 15.956], [6.249, 7.796, 6.138], [5.566, 3.624, 7.094], [2.519, 5.14, 9.386], [5.819, 8.424, 13.141], [1.388, 0.81, 9.739], [2.477, 4.132, 6.613], [10.492, 2.224, 7.788], [7.968, 2.998, 12.711], [5.171, 0.18, 13.03], [2.904, 9.284, 9.971], [4.343, 7.326, 10.802], [5.664, 2.043, 7.406], [4.088, 3.887, 6.466], [4.992, 8.235, 8.465], [1.861, 10.198, 10.819], [6.736, 4.058, 6.045], [1.462, 5.16, 10.552], [9.41, 3.754, 5.862], [3.558, 0.48, 20.767], [7.994, 0.474, 18.577], [2.145, 5.737, 21.252], [6.202, 9.708, 15.402], [4.431, 8.374, 17.236], [8.766, 2.239, 22.731], [8.768, 9.234, 22.732], [4.873, 2.603, 18.844], [1.03, 0.488, 20.966], [6.281, 3.989, 20.967], [0.708, 9.238, 22.778], [8.159, 3.967, 14.389], [10.062, 0.487, 22.359], [1.911, 8.834, 16.708], [10.094, 2.719, 14.49], [2.146, 9.237, 21.252], [8.383, 5.296, 16.071], [8.767, 5.739, 22.734], [3.188, 0.442, 17.168], [0.983, 3.641, 18.556], [7.721, 2.422, 19.018], [0.079, 1.962, 17.652], [7.55, 6.093, 18.676], [5.169, 5.578, 12.445], [4.492, 3.603, 13.229], [7.778, 4.061, 17.721], [8.809, 7.482, 20.774], [3.516, 9.235, 22.725], [8.81, 0.483, 20.775], [0.707, 2.238, 22.779], [2.925, 7.516, 18.232], [4.616, 6.293, 18.665], [1.212, 0.105, 17.82], [6.282, 0.49, 20.966], [3.556, 3.984, 20.768], [1.028, 3.987, 20.964], [4.809, 7.487, 22.353], [7.572, 8.212, 17.012], [7.398, 9.238, 21.259], [2.144, 2.238, 21.251], [8.299, 0.313, 16.599], [5.955, 2.238, 22.78], [6.104, 3.919, 14.459], [9.95, 9.58, 18.387], [0.384, 0.1, 15.882], [4.809, 0.486, 22.352], [10.062, 3.987, 22.358], [0.153, 8.49, 15.603], [6.077, 0.273, 18.175], [1.031, 7.487, 20.965], [6.283, 7.489, 20.968], [4.069, 4.352, 18.69], [4.809, 3.987, 22.352], [5.956, 5.737, 22.78], [2.275, 9.28, 19.146], [5.959, 6.943, 17.248], [8.169, 2.813, 16.16], [7.396, 2.238, 21.258], [3.514, 2.236, 22.722], [3.516, 5.739, 22.723], [0.709, 5.736, 22.778], [10.062, 7.486, 22.357], [2.152, 5.454, 19.136], [8.888, 7.81, 18.648], [3.558, 7.483, 20.767], [5.781, 4.624, 17.18], [9.847, 4.63, 17.962], [8.807, 3.986, 20.775], [7.397, 5.738, 21.26], [5.956, 9.24, 22.779], [4.331, 0.765, 18.756], [10.118, 7.156, 17.073], [1.026, 3.87, 11.189], [2.536, 6.351, 16.603], [7.541, 9.124, 19.279], [5.718, 6.415, 15.352], [9.696, 1.592, 15.983], [3.357, 9.594, 16.231], [2.107, 2.08, 19.187], [5.683, 9.575, 12.074], [8.845, 8.989, 14.917], [6.18, 6.742, 13.556], [5.305, 9.531, 14.212], [9.641, 5.703, 16.808], [5.393, 4.824, 15.566], [7.178, 1.19, 10.961], [3.986, 4.877, 10.139], [3.603, 9.826, 14.667], [7.943, 6.126, 13.547]]}, "structure_after_r2SCAN": {"cell_angstrom": [10.5, 10.5, 28.0], "elements": "O O O Si O O Si O O Si Si Si O O Si Si O Si O Si O Si Si Si O O Si O Si O O O Si Si O O Si O O Si O O Si O O O O O O O O O O Si O Si Si O O Si O O O O O O O O Si O O O O Hf Hf O O O O O O O O Hf Hf O O Hf O O O Hf O O O O Hf Hf O O O O Hf O Hf O O O Hf O Hf Hf O O O O O Hf Hf Hf O O O Hf Hf O O Hf O Hf O O O Hf O Hf O O O O Hf O Hf O Be O O O Ga Be O Be O Ga Be Be Be O O O O", "tags": "01101111001111000100001000001101110101111011110100001100111001111000101021211221222121121211111111222211122221221211122112212211122222112112221111111111111111111", "positions_angstrom": [[9.99, 1.163, 5.417], [5.558, 3.127, 11.734], [2.565, 4.213, 17.126], [6.334, 0.602, 7.206], [10.26, 8.228, 9.353], [0.023, 7.394, 14.073], [5.058, 5.982, 10.747], [0.5, 9.538, 11.412], [8.33, 4.993, 7.909], [7.31, 4.896, 9.173], [0.093, 1.824, 9.363], [4.374, 8.738, 9.88], [8.304, 9.403, 10.703], [0.14, 2.95, 10.473], [10.016, 8.405, 7.797], [2.273, 7.023, 7.027], [2.165, 5.665, 6.128], [9.46, 6.668, 13.09], [5.89, 4.426, 8.493], [10.462, 2.546, 6.206], [2.137, 4.033, 8.198], [7.879, 7.685, 5.983], [0.574, 4.071, 13.795], [8.198, 4.75, 6.292], [9.816, 9.944, 7.296], [5.176, 10.099, 6.654], [4.969, 8.501, 6.876], [7.59, 0.715, 6.188], [3.586, 0.663, 13.342], [6.605, 6.046, 10.148], [8.616, 7.689, 7.421], [2.562, 0.354, 12.127], [7.116, 2.795, 11.382], [9.761, 8.686, 10.797], [2.608, 6.528, 8.552], [7.757, 3.724, 10.199], [9.007, 10.452, 5.971], [9.885, 5.068, 13.202], [1.634, 3.786, 12.667], [7.87, 0.271, 9.906], [3.798, 4.905, 14.928], [3.49, 7.952, 6.432], [7.637, 9.761, 15.738], [9.512, 7.338, 11.661], [9.267, 0.933, 9.546], [3.523, 2.195, 13.831], [8.546, 9.016, 5.22], [1.13, 4.88, 15.103], [6.987, 0.029, 8.571], [0.841, 7.789, 7.076], [8.214, 6.169, 5.449], [1.482, 3.083, 5.845], [5.358, 9.782, 10.539], [2.517, 5.254, 15.814], [6.249, 7.796, 6.138], [5.566, 3.624, 7.094], [2.505, 5.15, 9.374], [5.81, 8.656, 13.05], [1.381, 0.85, 9.673], [2.477, 4.132, 6.613], [10.492, 2.224, 7.788], [7.927, 3.082, 12.744], [5.135, 0.407, 12.927], [2.839, 9.291, 9.95], [4.352, 7.404, 10.784], [5.664, 2.043, 7.406], [4.088, 3.887, 6.466], [4.992, 8.235, 8.465], [1.838, 10.267, 10.773], [6.736, 4.058, 6.045], [1.419, 5.213, 10.508], [9.41, 3.754, 5.862], [3.498, 0.914, 20.63], [7.934, 0.887, 18.43], [2.086, 6.171, 21.114], [6.179, 10.001, 15.273], [4.374, 8.746, 17.101], [8.706, 2.672, 22.594], [8.708, 9.668, 22.595], [4.803, 2.983, 18.76], [0.971, 0.921, 20.829], [6.222, 4.422, 20.83], [0.649, 9.672, 22.641], [8.098, 4.196, 14.321], [10.002, 0.92, 22.222], [1.858, 9.156, 16.618], [10.056, 2.972, 14.44], [2.087, 9.671, 21.115], [8.316, 5.625, 15.981], [8.707, 6.172, 22.597], [3.144, 0.785, 17.026], [0.93, 4.026, 18.401], [7.662, 2.814, 18.926], [0.036, 2.306, 17.54], [7.487, 6.474, 18.598], [5.179, 5.718, 12.4], [4.467, 3.798, 13.171], [7.716, 4.442, 17.634], [8.75, 7.915, 20.637], [3.457, 9.669, 22.588], [8.75, 0.916, 20.638], [0.648, 2.672, 22.642], [2.858, 7.875, 18.102], [4.563, 6.682, 18.547], [1.164, 0.448, 17.673], [6.223, 0.923, 20.829], [3.497, 4.418, 20.631], [0.969, 4.421, 20.826], [4.75, 7.921, 22.216], [7.53, 8.543, 16.892], [7.338, 9.672, 21.122], [2.085, 2.672, 21.114], [8.26, 0.613, 16.466], [5.896, 2.671, 22.643], [6.059, 4.15, 14.433], [9.923, 9.944, 18.308], [0.342, 0.403, 15.77], [4.75, 0.92, 22.215], [10.002, 4.42, 22.22], [0.146, 8.778, 15.455], [6.023, 0.699, 18.029], [0.972, 7.92, 20.828], [6.223, 7.922, 20.831], [4.022, 4.737, 18.558], [4.75, 4.421, 22.215], [5.897, 6.171, 22.643], [2.257, 9.679, 19.021], [5.891, 7.303, 17.109], [8.133, 3.128, 16.133], [7.337, 2.672, 21.121], [3.455, 2.669, 22.585], [3.457, 6.172, 22.586], [0.65, 6.17, 22.641], [10.002, 7.92, 22.22], [2.088, 5.883, 18.99], [8.831, 8.208, 18.526], [3.499, 7.917, 20.63], [5.71, 4.979, 17.089], [9.788, 5.01, 17.867], [8.747, 4.419, 20.638], [7.337, 6.172, 21.123], [5.896, 9.673, 22.642], [4.27, 1.149, 18.612], [10.061, 7.516, 16.963], [0.997, 3.941, 11.168], [2.527, 6.707, 16.439], [7.489, 9.547, 19.14], [5.659, 6.704, 15.237], [9.651, 1.881, 15.887], [3.359, 9.889, 16.141], [2.067, 2.512, 19.063], [5.645, 9.795, 11.976], [8.836, 9.278, 14.799], [6.134, 6.965, 13.438], [5.28, 9.762, 14.098], [9.567, 6.068, 16.706], [5.334, 5.117, 15.465], [7.156, 1.241, 10.979], [3.966, 4.924, 10.165], [3.586, 10.037, 14.574], [7.889, 6.322, 13.475]]}, "run_times": ["melt and quench of 2 cells with the learned potential PET-MAD, 64 runs (161 atoms): 1,880 to 5,848 s each on 4 vCPUs (AMD EPYC, Intel Xeon).", "r²SCAN relaxation, 127 runs (161 atoms): 128 to 845 s each on 16 vCPUs (AMD EPYC, Intel Xeon).", "HSE06 single point, 4 runs (161 atoms): 317 to 617 s each on 16 vCPUs (AMD EPYC)."]}